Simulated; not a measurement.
{"formula": "BaMg2Pb2", "space_group": "P4/nmm", "property": "Bader charges", "method": {"name": "r²SCAN, with Bader's analysis of the density", "program": "our DFT code", "known_error": "In our tests on over 100 crystals, our DFT code's and VASP's mean charges of an element differed by 0.01 e in the median, and by about 0.3 e at most, in perchlorates, where our DFT code's match a calculation with all the electrons."}, "notes": ["Sites are numbered by element in the order of the structure's list, and are given only where an element's atoms differ by 0.05 e or more.", "A Bader charge is not an oxidation state: in a salt it's usually smaller, and in an alloy it also counts how the atoms share the space.", "Our own script averages the atoms' charges, and gives any maximum of the density on a bond between two like atoms of a non-metal or metalloid to those atoms.", "Electrons between the atoms, as in an electride, count as an atom's unless the density has a maximum there.", "The values leave out spin–orbit coupling."], "structure": {"origin_choice": 2, "cell": {"a": 4.985, "c": 12.297}, "sites": [["Ba", "2c", 0.25, 0.25, 0.25], ["Mg", "2a", 0.75, 0.25, 0], ["Mg", "2c", 0.25, 0.25, 0.6351], ["Pb", "2b", 0.75, 0.25, 0.5], ["Pb", "2c", 0.25, 0.25, 0.8661]], "relaxed_in": "r²SCAN", "starting_structure": "a measured one from the Crystallography Open Database"}, "values": {"mean_charges_e": {"Ba": 1.23, "Mg": 1.39, "Pb": -2.01}, "charges_of_unlike_sites_e": {"Pb1": -1.43, "Pb2": -2.59}, "mean_basin_volumes_Å3": {"Ba": 31.1, "Mg": 9.3, "Pb": 51.6}}, "ground_state": {"method": "r²SCAN", "program": "our DFT code", "energy_above_hull_meV_per_atom": 0, "magnetic_order": "none"}, "run_times": {"this_property": ["Our DFT code, r²SCAN single point with Bader charges (10 atoms, 294 k-points): 26 s on 4 vCPUs (AMD EPYC)."]}}